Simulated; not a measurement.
{"formula": "Li2HfZrIr2Ge2", "space_group": "P-4m2", "property": "electric field gradients and quadrupole couplings", "method": {"name": "r²SCAN", "program": "dft", "known_error": "These runs use's own PAW data, which differ from the ground state's."}, "notes": ["The gradients are for atoms at rest. Vzz is the tensor's principal value of largest size. A coupling is the size of eQVzz/h, for the isotope's tabulated quadrupole moment Q (Stone, IAEA, INDC(NDS)-0833, 2021). A site's number counts its element's sites in the structure's order.", "Spin–orbit coupling is left out, which can move the gradients at and beside Hf and Ir. In our tests it moved some heavy elements' by next to nothing, and Bi's in Bi₂Se₃ by over half.", "The remaining notes are on the crystal's structure and ground state.", "In an intermetallic compound, boride, carbide or silicide of a transition metal, the gap in r²SCAN can be too wide as well as too narrow."], "values": {"sites": {"Li": {"Vzz_1e21_V_per_m2": 0.0}, "Hf": {"Vzz_1e21_V_per_m2": 0.92, "asymmetry": 0.0, "isotope": "177Hf", "quadrupole_coupling_size_MHz": 75.2, "highest_NQR_line_MHz": 16.1}, "Zr": {"Vzz_1e21_V_per_m2": -0.34, "asymmetry": 0.0, "isotope": "91Zr", "quadrupole_coupling_size_MHz": 1.46, "highest_NQR_line_MHz": 0.439}, "Ir": {"Vzz_1e21_V_per_m2": -0.163, "asymmetry": 0.68, "Vzz_axis": "at right angles to c", "isotope": "191Ir", "quadrupole_coupling_size_MHz": 3.21, "highest_NQR_line_MHz": 1.72}, "Ge1": {"Vzz_1e21_V_per_m2": -1.22, "asymmetry": 0.0, "isotope": "73Ge", "quadrupole_coupling_size_MHz": 5.8, "highest_NQR_line_MHz": 0.966}, "Ge2": {"Vzz_1e21_V_per_m2": 1.28, "asymmetry": 0.0, "isotope": "73Ge", "quadrupole_coupling_size_MHz": 6.05, "highest_NQR_line_MHz": 1.01}}}, "structure": {"cell": {"a": 4.409, "c": 6.238}, "sites": [["Li", "2g", 0, 0.5, 0.2486], ["Hf", "1a", 0, 0, 0], ["Zr", "1c", 0.5, 0.5, 0.5], ["Ir", "2g", 0, 0.5, 0.7525], ["Ge", "1b", 0.5, 0.5, 0], ["Ge", "1d", 0, 0, 0.5]], "relaxed_in": "r²SCAN", "starting_structure": "a calculated one from the Open Quantum Materials Database"}, "ground_state": {"method": "r²SCAN", "program": "dft", "energy_above_hull_meV_per_atom": 0, "magnetic_order": "none"}, "notes_on_the_results": {"notes": ["By Löwdin's projections in the DFT code, Ir's d orbitals hold 8.05 electrons, and dxy + dx²−y² − (dxz + dyz)/2 − dz² is 0.00, with z along the axis of Vzz. These counts move charge from anions to cations, so they compare only between sites with like neighbours, and to about 0.03 electron. A positive imbalance makes Vzz more positive, but uneven p orbitals, which aren't counted, often outweigh it.", "At Li, Vzz is under 0.005 in size, and is counted as zero.", "The gradient at Ir is less sure than the known error says."]}, "run_times": {"this_property": ["r²SCAN single point with electric field gradients (8 atoms, 294 k-points): 28 s on 4 vCPUs (Intel Xeon).", "r²SCAN single point (8 atoms, 294 k-points): 22 s on 4 vCPUs (Intel Xeon).", "Together these used 3.3 vCPU-minutes."]}}